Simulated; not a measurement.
{"formula": "HfRhAs", "space_group": "F-43m", "property": "relaxed structure and formation energy", "method": {"name": "r²SCAN", "program": "dft", "known_error": "On compounds other than oxides and halides in our tests, it missed measured formation enthalpies by 0.06 eV per atom and volumes by 1.6% on average. Its competing phases and elements may have used any of our builds. Put on one zero, their energies agreed within 0.13 meV per atom in nine of ten, but about one magnetic run in fifty ended in another state."}, "notes": ["A learned potential took the relaxation's first steps, and DFT finished it. No distortion of lower symmetry was looked for, except any that an order of spins or orbitals brings, so the crystal may be unstable against one.", "The values with spin–orbit coupling rest on a further run, with no atom moved. All the others leave it out.", "The hull is built from a list of measured and predicted phases of these elements, in the same method. Most of those were relaxed by a learned potential and then loosely by DFT, which in a few left the potential's cell as it was.", "In our tests the cohesive energies of 22 transition metals missed by 0.4 eV per atom on average, and a compound carries its elements' errors in proportion.", "The formation energy is relative to hcp Hf, fcc Rh and black As (not its usual form)."], "caution": "Some of these results are doubtful; see the notes after them.", "values": {"formation_energy_eV_per_atom": -1.073, "energy_above_hull_meV_per_atom": 0, "cohesive_energy_eV_per_atom": 5.96, "band_gap_eV": 0.7, "gap_is_direct": true, "least_direct_gap_eV": 0.7, "density_g_per_cm3": 10.72, "volume_Å3_per_atom": 18.41, "magnetic_order": "none", "formation_energy_with_spin_orbit_eV_per_atom": -1.071, "band_gap_with_spin_orbit_eV": 0.69, "least_direct_gap_with_spin_orbit_eV": 0.69, "dimensions_of_bonding": 3, "is_polar": false, "nearest_neighbours_Å": {"Hf–Rh": 2.62, "Rh–As": 2.62}, "neighbours": {"Hf": "4 Rh at 2.62 Å and 6 As at 3.02 Å", "Rh": "4 Hf at 2.62 Å and 4 As at 2.62 Å [RhAs₄ tetrahedron]", "As": "4 Rh at 2.62 Å and 6 Hf at 3.02 Å"}, "lowest_mixture_of_other_formulas": [{"formula": "Hf2Rh5As", "space_group": "Pbam", "share_of_atoms": 0.485, "formation_energy_eV_per_atom": -0.911, "structure_is_by_analogy": true}, {"formula": "HfAs", "space_group": "P6_3/mmc", "share_of_atoms": 0.424, "formation_energy_eV_per_atom": -1.151, "structure_is_from": "the Materials Project"}, {"formula": "RhAs2", "space_group": "P2_1/c", "share_of_atoms": 0.091, "formation_energy_eV_per_atom": -0.568, "structure_is_from": "the Materials Project"}], "energy_above_that_mixture_meV_per_atom": -92}, "structure": {"cell": {"a": 6.045}, "sites": [["Hf", "4a", 0, 0, 0], ["Rh", "4c", 0.25, 0.25, 0.25], ["As", "4b", 0.5, 0.5, 0.5]], "relaxed_in": "r²SCAN", "before_relaxation": {"source": "a calculated one from the Alexandria database", "space_group": "F-43m", "cell": {"a": 6.08}, "sites": [["Hf", "4a", 0, 0, 0], ["Rh", "4c", 0.25, 0.25, 0.25], ["As", "4b", 0.5, 0.5, 0.5]]}}, "notes_on_the_results": {"notes": ["With a gap as narrow as this crystal's, r²SCAN can put the wrong valley lowest, as it does in Ge.", "Through its 6 As, Hf shares faces with 4 Rh, edges with 12 Hf, and corners with 6 Hf (Hf–As–Hf 180°) and 12 Rh. Through its 4 As, Rh shares faces with 4 Hf, and corners with 12 Hf and 12 Rh (Rh–As–Rh 109°).", "Another structure of this formula, one built by analogy with a form of HfCoAs, in space group Pnma, lies 17 meV per atom above the crystal.", "The relaxed crystal is itself among the listed phases, one from Alexandria.", "No moments survive from a start with parallel spins.", "The band gap is direct, at Γ.", "At its size, the gap in r²SCAN is typically 20 to 40% too narrow, by our tests, and can be under half the real one."]}, "run_times": {"relaxation_and_ground_state": ["The learned potential PET-MAD, first guess at the structure, which DFT may not use (3 atoms): 14 s on 4 vCPUs (AMD EPYC).", "r²SCAN single point, 4 runs (3 atoms): from 5 s (864 k-points) to 7 s (6×6×6 k-mesh, spin-polarised) on 4 vCPUs (Intel Xeon), summing to 22 s.", "r²SCAN relaxation (3 atoms, 7×7×7 k-mesh, 4 steps): 5 s on 4 vCPUs (Intel Xeon).", "r²SCAN single point with band energies, 2 runs (3 atoms, 432 k-points): 7 s (bands at 2 k-points) and 8 s (bands at 83 k-points) on 4 vCPUs (Intel Xeon).", "r²SCAN+SOC single point with band energies (3 atoms, 6×6×6 k-mesh, bands at 8 k-points): 8 s on 4 vCPUs (Intel Xeon).", "Together these used 4.3 vCPU-minutes."]}}